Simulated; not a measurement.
{"formula": "K2NpF8", "space_group": "I4/mmm", "property": "effective masses", "method": {"name": "r²SCAN without spin–orbit coupling or phonons, as the bare bands' conductivity masses, averaged over each edge's carriers at 300 K", "program": "The DFT code and BoltzTraP2 26.3.1"}, "notes": ["A carrier's mass is the harmonic mean over directions.", "The distance to the next band is the least at one k-point, among the states within 0.1 eV of the edge.", "A density-of-states mass is that of one band with both spins which would hold as many carriers.", "The moments are held in their order, which a real crystal may have lost at 300 K. Another order, even of nearly the same energy, can halve or double a heavy mass.", "Values are capped at 50 mₑ. A heavier mass is only rough, and the interpolation's noise can make it far too light.", "In reality an actinide's 5f bands are much changed by spin–orbit coupling and by correlation, which are left out, so the figures for any edge that is made of them are only a rough guide.", "Coordinates of k are in the reciprocal axes of the conventional cell.", "The remaining notes are on the crystal's structure and ground state.", "A partly filled 5f shell has several states in r²SCAN, and a calculation can end in one that is up to 0.1 eV per atom above the lowest, with another gap and another ranking of the magnetic orders.", "The ground state's moments on neptunium are the spins alone, without the orbital moments that spin–orbit coupling brings. The real moments on neptunium, and their order, may be quite different, or they may vanish.", "r²SCAN puts the filled 5f levels of neptunium too high and the empty ones too low, so the real gap may be much wider than r²SCAN's, as it was by 1.5 to 2 eV in our tests of three dioxides.", "With spin–orbit coupling a gap in r²SCAN is usually too narrow, so it needn't be nearer the real one than the gap without.", "r²SCAN can choose the wrong magnetic order, or give one to a crystal that really has none."], "caution": "Some of these results are doubtful; see the notes after them.", "values": {"electron_mass_mₑ": "over 50", "electron_masses_by_direction_mₑ": {"in the ab plane": "over 50", "along c": "over 50"}, "electron_density_of_states_mass_mₑ": 30, "effective_density_of_conduction_states_at_300_K_per_cm3": 4.2e+21, "conduction_bottom_at": "zone-boundary point k = (0.5, 0.5, 0)", "distance_to_the_next_conduction_band_of_its_spin_eV": 0.0, "distance_to_the_conduction_bottom_of_the_other_spin_eV": 0.75, "hole_mass_mₑ": "over 50", "hole_masses_by_direction_mₑ": {"in the ab plane": "over 50", "along c": "over 50"}, "hole_density_of_states_mass_mₑ": 22, "effective_density_of_valence_states_at_300_K_per_cm3": 2.7e+21, "valence_top_at": "zone-boundary point k = (0, 0, 1)", "distance_to_the_next_valence_band_of_its_spin_eV": 1.28, "distance_to_the_valence_top_of_the_other_spin_eV": 1.38}, "structure": {"cell": {"a": 6.282, "c": 10.773}, "sites": [["K", "4d", 0, 0.5, 0.25], ["Np", "2a", 0, 0, 0], ["F", "16m", 0.1943, 0.1943, 0.1134]], "relaxed_in": "r²SCAN", "starting_structure": "a calculated one, made by putting other elements into a structure from the Materials Project or the Crystallography Open Database and relaxing it with the learned potential PET-OMat"}, "ground_state": {"method": "r²SCAN", "program": "dft", "energy_above_hull_meV_per_atom": 25, "magnetic_order": "ferromagnetic", "kind_of_order_is_decided_in_this_method": false}, "notes_on_the_results": {"notes": ["Electrons, whose edge lies at the zone-boundary point k = (0.5, 0.5, 0): 170 mₑ in the ab plane and 77 along c, with a harmonic mean of 120. Their density-of-states mass, that of one band with both spins which would hold as many carriers as all their valleys do, is 30.2 mₑ. At the edge's own wavevector, the next band of its spin lies 0.05 eV higher. Among the states within 0.1 eV of the edge, that vertical distance falls to zero. The other spin's edge lies about 0.75 eV higher.", "The valence band comes within 0.02 eV of its top at the zone-boundary point k = (0.5, 0.5, 0) too.", "Holes, whose edge lies at the zone-boundary point k = (0, 0, 1): 210 mₑ in the ab plane and 100 along c, with a harmonic mean of 150. Their band comes within 0.02 eV of that edge at the zone-boundary point k = (0.5, 0.5, 0), where the gap counts as direct. Their density-of-states mass, that of one band with both spins which would hold as many carriers as all their valleys do, is 22.4 mₑ. At the edge's own wavevector, the next band of its spin lies 1.44 eV lower. Among the states within 0.1 eV of the edge, that vertical distance falls to about 1.28 eV. The other spin's edge lies about 1.38 eV lower.", "HSE06 puts the conduction bottom at zone-boundary point k = (0, 0, 1), so the electrons' masses may differ from these.", "The gap of these bands, 0.90 eV, is well under HSE06's, 3.28, so their edges may be other states than the real ones, or have other shapes.", "The remaining notes are on the crystal's structure and ground state.", "The crystal lies 25 meV per atom above another structure of this formula, one built by analogy with a form of K₂ReF₈, in space group Pnma.", "The magnetic order is undecided, since the lowest states are too close to rank with confidence."], "on_the_method": {"known_error": "We have no test on magnets or on bands as narrow as its electrons' and holes', whose masses depend strongly on the functional, and whose real carriers often hop as small polarons."}}, "run_times": {"this_property": ["r²SCAN single point with band energies, 4 runs (11 atoms, 200 k-points, spin-polarised): from 11 s (bands at 30 k-points) to 25 s (bands at 320 k-points) on 16 vCPUs, summing to 64 s.", "r²SCAN single point with band energies (11 atoms, 200 k-points, bands at 1 k-point, spin-polarised): 18 s on 4 vCPUs (AMD EPYC).", "BoltzTraP2, band interpolation and Boltzmann transport (11 atoms, 4 bands, 40 irreducible k-points): 2 s on 4 vCPUs (AMD EPYC).", "Together these used 18 vCPU-minutes."]}}